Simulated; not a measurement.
{"formula": "ScTaAl4", "space_group": "F-43m", "property": "Bader charges", "method": {"name": "r²SCAN, with Bader's analysis of the density", "program": "our DFT code", "known_error": "In our tests on over 100 crystals, our DFT code's and VASP's mean charges of an element differed by 0.01 e in the median, and by about 0.3 e at most, in perchlorates, where our DFT code's match a calculation with all the electrons."}, "notes": ["A Bader charge is not an oxidation state: in a salt it's usually smaller, and in an alloy it also counts how the atoms share the space.", "Our own script averages the atoms' charges, and gives any maximum of the density on a bond between two like atoms of a non-metal or metalloid to those atoms.", "Electrons between the atoms, as in an electride, count as an atom's unless the density has a maximum there.", "The values leave out spin–orbit coupling."], "values": {"mean_charges_e": {"Sc": 1.43, "Ta": -0.13, "Al": -0.32}, "mean_basin_volumes_Å3": {"Sc": 11.3, "Ta": 22.4, "Al": 16.4}}, "structure": {"cell": {"a": 7.35}, "sites": [["Sc", "4a", 0, 0, 0], ["Ta", "4c", 0.25, 0.25, 0.25], ["Al", "16e", 0.6246, 0.6246, 0.6246]], "relaxed_in": "r²SCAN", "starting_structure": "a calculated one from the Alexandria database"}, "ground_state": {"method": "r²SCAN", "program": "our DFT code", "energy_above_hull_meV_per_atom": 44, "magnetic_order": "none"}, "notes_on_the_results": {"notes": ["The remaining notes are on the crystal's structure and ground state.", "Spin–orbit coupling takes the ground state's density of states at the Fermi level from 0.10 to 0.03 per eV per atom."]}, "run_times": {"this_property": ["Our DFT code, r²SCAN single point with Bader charges (6 atoms, 1,024 k-points): 10 s on 4 vCPUs (AMD EPYC)."]}}